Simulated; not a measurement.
{"formula": "ScOsB2", "space_group": "Pnma", "property": "Mössbauer parameters", "of": {"nucleus": "189Os"}, "method": {"name": "r²SCAN", "program": "dft", "known_error": "These runs use's own PAW data, which differ from the ground state's."}, "notes": ["The parameters are for atoms at rest. Velocities are for the γ ray of 36.2 keV. The coupling is eQVzz, for the ground level's tabulated quadrupole moment Q of +860 mb (Stone, IAEA, INDC(NDS)-0833, 2021).", "The isomer shift is against a source of ¹⁸⁹Ir, from the density at the nucleus by a straight line that is fitted to the measured shifts of 5 sites. So few sites, none of them in an alloy, make the known error itself unsure, and three of them are complex ions, which we calculated in salts of our own choice. We haven't compared this nucleus's calculated couplings with measured ones.", "Spin–orbit coupling is left out, which can move the gradients at and beside Os. In our tests it moved some heavy elements' by next to nothing, and Bi's in Bi₂Se₃ by over half."], "values": {"sites": {"Os": {"isomer_shift_mm_per_s": -0.21, "quadrupole_coupling_mm_per_s": 12.24, "Vzz_1e21_V_per_m2": 17.2, "asymmetry": 0.49, "Vzz_axis": "at 82° to its shortest bond (to B)"}}}, "structure": {"cell": {"a": 5.641, "b": 5.181, "c": 6.164}, "sites": [["Sc", "4c", 0.0106, 0.25, 0.1712], ["Os", "4c", 0.1775, 0.25, 0.6796], ["B", "8d", 0.1453, 0.5807, 0.4667]], "relaxed_in": "r²SCAN", "starting_structure": "a calculated one from the Materials Project"}, "ground_state": {"method": "r²SCAN", "program": "dft", "energy_above_hull_meV_per_atom": 0, "magnetic_order": "none"}, "notes_on_the_results": {"notes": ["By Löwdin's projections in the DFT code, Os's d orbitals hold 6.85 electrons, and dxy + dx²−y² − (dxz + dyz)/2 − dz² is −0.19, with z along the axis of Vzz. These counts move charge from anions to cations, so they compare only between sites with like neighbours, and to about 0.03 electron. A positive imbalance makes Vzz more positive, but uneven p orbitals, which aren't counted, often outweigh it."]}, "run_times": {"this_property": ["r²SCAN single point with electric field gradients (16 atoms, 1,008 k-points): 33 s on 4 vCPUs (Intel Xeon).", "r²SCAN single point with electric field gradients on a coarser k-mesh as a check (16 atoms, 504 k-points): 55 s on 4 vCPUs (Intel Xeon).", "r²SCAN single point (16 atoms, 504 k-points): 10 s on 16 vCPUs (AMD EPYC).", "Together these used 8.5 vCPU-minutes."]}}